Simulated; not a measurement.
{"material": "amorphous Al₂Ti₂O₇ on 4H-SiC", "family": "amorphous insulators on GaN and silicon carbide", "design": {"channel": "4H-SiC", "host": "Ti", "guest": "Al", "share": 0.5, "nitrogen": 0}, "what": "one periodic stack of amorphous Al₂Ti₂O₇ and 4H-SiC(0001), with two interfaces", "formula": "Al20Ti20C120H24O82Si120", "method": "Quenched from the melt with the learned potential PET-MAD, and partly relaxed in r²SCAN with the channel's inner planes held. The barriers use this stack's line-up, HSE06 edges for the channel, and dielectric-dependent PBE0 edges for the vibrating glass. The channel is two mirrored halves, whose backs are capped with hydrogen and face each other across a gap.", "check_against_measurements": {"summary": "Barriers for holes were compared with 18 photoemission values from three groups, mostly of simple oxides on GaN. A change of insulator within one group's values was 0.63 eV off, against 1.03 eV for predicting no change, but among the metal oxides alone it was hardly better than predicting no change. Barriers for electrons failed the same check (1.6 eV off, no better than no change), and oxynitrides, the interface's own dipole and the other properties are unchecked.", "properties": {"barrier for holes": {"bar": "missed, with an error in a change of 0.63 eV, where 0.5 was allowed and predicting no change gives 1.03", "least_change_taken_as_resolved": "0.65 eV"}}, "failed": {"barrier for electrons": "an error in a change of 1.63 eV, against a bar of 0.50 and 1.60 for predicting no change"}}, "known_limit": "Against 12 measured cases on GaN and SiC, ten of this method's conduction edges were within about 0.8 eV, as often high as low. MgO's was about 3 eV too low, and that of an oxide of Al and Ti 1.5 eV too high. So a change in the barrier for electrons between insulators was no better than predicting none.", "caveats": ["By our own rule, a cell is partly crystallised if its cations' strongest Bragg peak is over half a perfect crystal's. Glassy ones have 0.15 to 0.4 of it, and some lie between.", "The hybrid's gaps of these glasses can miss those of real films by about 2 eV either way. Silica's is 9.9 eV against a measured 8.9 (Afanas'ev and Stesmans, 2000), and MgO's barriers on GaN are 2.3 eV for holes and 0.1 for electrons, against a measured 1.2 and 2.8 (Supardan and colleagues, 2019)."], "why_null": "On GaN, this method put the conduction edge about 3 eV too low for MgO, and 1.5 eV too high for an oxide of Al and Ti, so it gives no barrier for electrons for insulators like those.", "against_photoemission": "This very pair wasn't compared. In the check's Al₂O₃ on 4H-SiC, the insulator's conduction edge over the channel's valence edge is 0.82 eV below one group's measured value, and the barrier for holes is 0.71 eV above one group's measured value. In the check's Al₂Hf₂O₇ on 4H-SiC, the insulator's conduction edge over the channel's valence edge is 0.24 eV below one group's measured value, and the barrier for holes is 1.01 eV above one group's measured value. This design may miss by another amount.", "quench_ps": 13.8, "partly_crystallised": false, "strongest_bragg_peak_of_the_cations": 0.21, "barriers_ev": {"electrons": null, "holes": 2.457}, "r2scan_gap_at_one_k_point_ev": 1.774, "largest_force_left_ev_angstrom": 0.073, "structure_from_learned_potential": {"lattice_angstrom": [[9.228, 5.328, 0.0], [-9.228, 5.328, 0.0], [0.0, 0.0, 45.312]], "sites_fractional": [["Si", 0.0025, 0.5045, 0.6051], ["Si", 0.1641, 0.8328, 0.6065], ["Si", 0.0, 0.0013, 0.6045], ["Si", 0.1616, 0.3321, 0.6035], ["Si", 0.3316, 0.6686, 0.6063], ["Si", 0.3363, 0.1695, 0.6051], ["Si", 0.4968, 0.5003, 0.6047], ["Si", 0.6619, 0.8395, 0.6078], ["Si", 0.5003, 0.0048, 0.6046], ["Si", 0.6666, 0.3369, 0.6033], ["Si", 0.8351, 0.6736, 0.6064], ["Si", 0.8319, 0.17, 0.6022], ["C", 0.1679, 0.6697, 0.591], ["C", 0.3316, 0.0006, 0.5917], ["C", 0.1679, 0.1672, 0.591], ["C", 0.3301, 0.5016, 0.5913], ["C", 0.4976, 0.8357, 0.5918], ["C", 0.4995, 0.3356, 0.5902], ["C", 0.6656, 0.6719, 0.593], ["C", 0.8316, 0.0, 0.5914], ["C", 0.6649, 0.1693, 0.5896], ["C", 0.8344, 0.5052, 0.592], ["C", 0.0005, 0.8359, 0.591], ["C", 0.9984, 0.3369, 0.5899], ["Si", 0.1672, 0.6674, 0.5496], ["Si", 0.3327, 0.9997, 0.5497], ["Si", 0.1671, 0.1664, 0.5493], ["Si", 0.3327, 0.5006, 0.5495], ["Si", 0.4995, 0.8335, 0.5498], ["Si", 0.4996, 0.3335, 0.549], ["Si", 0.6668, 0.6683, 0.5503], ["Si", 0.8325, 0.9989, 0.5495], ["Si", 0.6659, 0.1669, 0.5486], ["Si", 0.8338, 0.5014, 0.5497], ["Si", 0.0002, 0.8336, 0.5495], ["Si", 0.9999, 0.3345, 0.5488], ["C", 0.1667, 0.5, 0.5354], ["C", 0.3333, 0.8333, 0.5354], ["C", 0.1667, 1.0, 0.5354], ["C", 0.3333, 0.3333, 0.5354], ["C", 0.5, 0.6667, 0.5354], ["C", 0.5, 0.1667, 0.5354], ["C", 0.6667, 0.5, 0.5354], ["C", 0.8333, 0.8333, 0.5354], ["C", 0.6667, 1.0, 0.5354], ["C", 0.8333, 0.3333, 0.5354], ["C", 0.0, 0.6667, 0.5354], ["C", 0.0, 0.1667, 0.5354], ["Si", 0.1667, 0.5, 0.4937], ["Si", 0.3333, 0.8333, 0.4937], ["Si", 0.1667, 1.0, 0.4937], ["Si", 0.3333, 0.3333, 0.4937], ["Si", 0.5, 0.6667, 0.4937], ["Si", 0.5, 0.1667, 0.4937], ["Si", 0.6667, 0.5, 0.4937], ["Si", 0.8333, 0.8333, 0.4937], ["Si", 0.6667, 1.0, 0.4937], ["Si", 0.8333, 0.3333, 0.4937], ["Si", 0.0, 0.6667, 0.4937], ["Si", 0.0, 0.1667, 0.4937], ["C", 0.1667, 0.6667, 0.4797], ["C", 0.3333, 0.0, 0.4797], ["C", 0.1667, 0.1667, 0.4797], ["C", 0.3333, 0.5, 0.4797], ["C", 0.5, 0.8333, 0.4797], ["C", 0.5, 0.3333, 0.4797], ["C", 0.6667, 0.6667, 0.4797], ["C", 0.8333, 0.0, 0.4797], ["C", 0.6667, 0.1667, 0.4797], ["C", 0.8333, 0.5, 0.4797], ["C", 0.0, 0.8333, 0.4797], ["C", 0.0, 0.3333, 0.4797], ["Si", 0.1667, 0.6667, 0.4381], ["Si", 0.3333, 0.0, 0.4381], ["Si", 0.1667, 0.1667, 0.4381], ["Si", 0.3333, 0.5, 0.4381], ["Si", 0.5, 0.8333, 0.4381], ["Si", 0.5, 0.3333, 0.4381], ["Si", 0.6667, 0.6667, 0.4381], ["Si", 0.8333, 0.0, 0.4381], ["Si", 0.6667, 0.1667, 0.4381], ["Si", 0.8333, 0.5, 0.4381], ["Si", 0.0, 0.8333, 0.4381], ["Si", 0.0, 0.3333, 0.4381], ["C", 1.0, 0.5, 0.4243], ["C", 0.1667, 0.8333, 0.4243], ["C", 0.0, 0.0, 0.4243], ["C", 0.1667, 0.3333, 0.4243], ["C", 0.3333, 0.6667, 0.4243], ["C", 0.3333, 0.1667, 0.4243], ["C", 0.5, 0.5, 0.4243], ["C", 0.6667, 0.8333, 0.4243], ["C", 0.5, 1.0, 0.4243], ["C", 0.6667, 0.3333, 0.4243], ["C", 0.8333, 0.6667, 0.4243], ["C", 0.8333, 0.1667, 0.4243], ["Si", 1.0, 0.5, 0.3825], ["Si", 0.1667, 0.8333, 0.3825], ["Si", 0.0, 0.0, 0.3825], ["Si", 0.1667, 0.3333, 0.3825], ["Si", 0.3333, 0.6667, 0.3825], ["Si", 0.3333, 0.1667, 0.3825], ["Si", 0.5, 0.5, 0.3825], ["Si", 0.6667, 0.8333, 0.3825], ["Si", 0.5, 1.0, 0.3825], ["Si", 0.6667, 0.3333, 0.3825], ["Si", 0.8333, 0.6667, 0.3825], ["Si", 0.8333, 0.1667, 0.3825], ["C", 0.1667, 0.6667, 0.3686], ["C", 0.3333, 0.0, 0.3686], ["C", 0.1667, 0.1667, 0.3686], ["C", 0.3333, 0.5, 0.3686], ["C", 0.5, 0.8333, 0.3686], ["C", 0.5, 0.3333, 0.3686], ["C", 0.6667, 0.6667, 0.3686], ["C", 0.8333, 0.0, 0.3686], ["C", 0.6667, 0.1667, 0.3686], ["C", 0.8333, 0.5, 0.3686], ["C", 0.0, 0.8333, 0.3686], ["C", 0.0, 0.3333, 0.3686], ["H", 0.1667, 0.6667, 0.345], ["H", 0.3333, 0.0, 0.345], ["H", 0.1667, 0.1667, 0.345], ["H", 0.3333, 0.5, 0.345], ["H", 0.5, 0.8333, 0.345], ["H", 0.5, 0.3333, 0.345], ["H", 0.6667, 0.6667, 0.345], ["H", 0.8333, 0.0, 0.345], ["H", 0.6667, 0.1667, 0.345], ["H", 0.8333, 0.5, 0.345], ["H", 0.0, 0.8333, 0.345], ["H", 0.0, 0.3333, 0.345], ["Si", 0.9924, 0.4977, 0.9975], ["Si", 0.1647, 0.8317, 0.9982], ["Si", 0.0077, 0.0078, 0.0006], ["Si", 0.1695, 0.3361, 0.9995], ["Si", 0.3306, 0.667, 0.9998], ["Si", 0.3351, 0.1675, 0.0004], ["Si", 0.5027, 0.5018, 0.9992], ["Si", 0.6636, 0.8297, 0.9991], ["Si", 0.5021, 0.9983, 0.9991], ["Si", 0.6609, 0.3308, 0.0017], ["Si", 0.8354, 0.6762, 0.0017], ["Si", 0.837, 0.1668, 0.9994], ["C", 0.1611, 0.6641, 0.0126], ["C", 0.3348, 0.9983, 0.0124], ["C", 0.1701, 0.1703, 0.0148], ["C", 0.3357, 0.5023, 0.0132], ["C", 0.501, 0.8345, 0.0138], ["C", 0.498, 0.3339, 0.0146], ["C", 0.6664, 0.6682, 0.0145], ["C", 0.834, 0.9978, 0.0127], ["C", 0.6672, 0.1655, 0.0135], ["C", 0.8298, 0.5023, 0.0131], ["C", 0.0038, 0.8385, 0.0144], ["C", 0.0009, 0.336, 0.0129], ["Si", 0.1651, 0.6657, 0.0547], ["Si", 0.3336, 0.9992, 0.055], ["Si", 0.1672, 0.1673, 0.0559], ["Si", 0.3337, 0.5003, 0.0551], ["Si", 0.5004, 0.8339, 0.0554], ["Si", 0.4993, 0.3336, 0.0559], ["Si", 0.6663, 0.667, 0.0558], ["Si", 0.8334, 0.9993, 0.0551], ["Si", 0.6665, 0.1659, 0.0555], ["Si", 0.833, 0.5006, 0.0554], ["Si", 0.001, 0.8345, 0.0558], ["Si", 0.0005, 0.3344, 0.0549], ["C", 0.1667, 0.5, 0.0693], ["C", 0.3333, 0.8333, 0.0693], ["C", 0.1667, 1.0, 0.0693], ["C", 0.3333, 0.3333, 0.0693], ["C", 0.5, 0.6667, 0.0693], ["C", 0.5, 0.1667, 0.0693], ["C", 0.6667, 0.5, 0.0693], ["C", 0.8333, 0.8333, 0.0693], ["C", 0.6667, 1.0, 0.0693], ["C", 0.8333, 0.3333, 0.0693], ["C", 0.0, 0.6667, 0.0693], ["C", 0.0, 0.1667, 0.0693], ["Si", 0.1667, 0.5, 0.1111], ["Si", 0.3333, 0.8333, 0.1111], ["Si", 0.1667, 1.0, 0.1111], ["Si", 0.3333, 0.3333, 0.1111], ["Si", 0.5, 0.6667, 0.1111], ["Si", 0.5, 0.1667, 0.1111], ["Si", 0.6667, 0.5, 0.1111], ["Si", 0.8333, 0.8333, 0.1111], ["Si", 0.6667, 1.0, 0.1111], ["Si", 0.8333, 0.3333, 0.1111], ["Si", 0.0, 0.6667, 0.1111], ["Si", 0.0, 0.1667, 0.1111], ["C", 0.1667, 0.6667, 0.1251], ["C", 0.3333, 0.0, 0.1251], ["C", 0.1667, 0.1667, 0.1251], ["C", 0.3333, 0.5, 0.1251], ["C", 0.5, 0.8333, 0.1251], ["C", 0.5, 0.3333, 0.1251], ["C", 0.6667, 0.6667, 0.1251], ["C", 0.8333, 0.0, 0.1251], ["C", 0.6667, 0.1667, 0.1251], ["C", 0.8333, 0.5, 0.1251], ["C", 0.0, 0.8333, 0.1251], ["C", 0.0, 0.3333, 0.1251], ["Si", 0.1667, 0.6667, 0.1667], ["Si", 0.3333, 0.0, 0.1667], ["Si", 0.1667, 0.1667, 0.1667], ["Si", 0.3333, 0.5, 0.1667], ["Si", 0.5, 0.8333, 0.1667], ["Si", 0.5, 0.3333, 0.1667], ["Si", 0.6667, 0.6667, 0.1667], ["Si", 0.8333, 0.0, 0.1667], ["Si", 0.6667, 0.1667, 0.1667], ["Si", 0.8333, 0.5, 0.1667], ["Si", 0.0, 0.8333, 0.1667], ["Si", 0.0, 0.3333, 0.1667], ["C", 1.0, 0.5, 0.1805], ["C", 0.1667, 0.8333, 0.1805], ["C", 0.0, 0.0, 0.1805], ["C", 0.1667, 0.3333, 0.1805], ["C", 0.3333, 0.6667, 0.1805], ["C", 0.3333, 0.1667, 0.1805], ["C", 0.5, 0.5, 0.1805], ["C", 0.6667, 0.8333, 0.1805], ["C", 0.5, 1.0, 0.1805], ["C", 0.6667, 0.3333, 0.1805], ["C", 0.8333, 0.6667, 0.1805], ["C", 0.8333, 0.1667, 0.1805], ["Si", 1.0, 0.5, 0.2223], ["Si", 0.1667, 0.8333, 0.2223], ["Si", 0.0, 0.0, 0.2223], ["Si", 0.1667, 0.3333, 0.2223], ["Si", 0.3333, 0.6667, 0.2223], ["Si", 0.3333, 0.1667, 0.2223], ["Si", 0.5, 0.5, 0.2223], ["Si", 0.6667, 0.8333, 0.2223], ["Si", 0.5, 1.0, 0.2223], ["Si", 0.6667, 0.3333, 0.2223], ["Si", 0.8333, 0.6667, 0.2223], ["Si", 0.8333, 0.1667, 0.2223], ["C", 0.1667, 0.6667, 0.2362], ["C", 0.3333, 0.0, 0.2362], ["C", 0.1667, 0.1667, 0.2362], ["C", 0.3333, 0.5, 0.2362], ["C", 0.5, 0.8333, 0.2362], ["C", 0.5, 0.3333, 0.2362], ["C", 0.6667, 0.6667, 0.2362], ["C", 0.8333, 0.0, 0.2362], ["C", 0.6667, 0.1667, 0.2362], ["C", 0.8333, 0.5, 0.2362], ["C", 0.0, 0.8333, 0.2362], ["C", 0.0, 0.3333, 0.2362], ["H", 0.1667, 0.6667, 0.2598], ["H", 0.3333, 0.0, 0.2598], ["H", 0.1667, 0.1667, 0.2598], ["H", 0.3333, 0.5, 0.2598], ["H", 0.5, 0.8333, 0.2598], ["H", 0.5, 0.3333, 0.2598], ["H", 0.6667, 0.6667, 0.2598], ["H", 0.8333, 0.0, 0.2598], ["H", 0.6667, 0.1667, 0.2598], ["H", 0.8333, 0.5, 0.2598], ["H", 0.0, 0.8333, 0.2598], ["H", 0.0, 0.3333, 0.2598], ["O", 0.3147, 0.2412, 0.7412], ["O", 0.6864, 0.8486, 0.8563], ["Al", 0.8406, 0.1662, 0.9266], ["Al", 0.7363, 0.8531, 0.7234], ["O", 0.0386, 0.0218, 0.9634], ["O", 0.2547, 0.3198, 0.6863], ["O", 0.6709, 0.7024, 0.9061], ["O", 0.0702, 0.7197, 0.8104], ["Ti", 0.9707, 0.8335, 0.6703], ["Al", 0.008, 0.8542, 0.9467], ["O", 0.4855, 0.4898, 0.6397], ["O", 0.6388, 0.8935, 0.8044], ["O", 0.1344, 0.4853, 0.807], ["O", 0.4852, 0.6233, 0.6926], ["O", 0.7303, 0.245, 0.9219], ["Ti", 0.8831, 0.6879, 0.8271], ["O", 0.9567, 0.4848, 0.962], ["O", 0.6427, 0.8586, 0.644], ["Ti", 0.093, 0.2259, 0.8819], ["O", 0.0993, 0.0877, 0.7706], ["Al", 0.5502, 0.159, 0.9398], ["O", 0.0008, 0.2736, 0.9071], ["Al", 0.3646, 0.2107, 0.8134], ["O", 0.8296, 0.6807, 0.865], ["O", 0.5113, 0.9943, 0.9605], ["O", 0.8218, 0.1654, 0.6376], ["Ti", 0.1461, 0.6431, 0.6691], ["O", 0.4876, 0.4704, 0.8902], ["O", 0.0692, 0.7492, 0.6951], ["O", 0.1333, 0.3047, 0.6386], ["O", 0.2254, 0.2116, 0.9081], ["O", 0.8384, 0.0099, 0.7462], ["O", 0.5939, 0.2682, 0.7404], ["Ti", 0.3032, 0.1925, 0.7051], ["O", 0.8491, 0.4816, 0.8283], ["Ti", 0.2657, 0.8783, 0.7136], ["O", 0.0208, 0.5168, 0.6409], ["Ti", 0.9777, 0.5074, 0.7948], ["Al", 0.676, 0.6392, 0.9432], ["O", 0.9671, 0.8808, 0.9113], ["Al", 0.4856, 0.8091, 0.9449], ["O", 0.5129, 0.0289, 0.6412], ["Ti", 0.8591, 0.1758, 0.768], ["O", 0.3331, 0.7891, 0.6891], ["O", 0.0031, 0.0018, 0.6414], ["O", 0.3353, 0.1956, 0.8517], ["Al", 0.4646, 0.5887, 0.7574], ["O", 0.3919, 0.0719, 0.6994], ["Al", 0.6899, 0.316, 0.8374], ["O", 0.7172, 0.1622, 0.84], ["O", 0.562, 0.3146, 0.8087], ["O", 0.4291, 0.6204, 0.8504], ["Al", 0.689, 0.5375, 0.8869], ["O", 0.3371, 0.6849, 0.9648], ["O", 0.6404, 0.805, 0.9624], ["Al", 0.433, 0.4632, 0.6755], ["Al", 0.4866, 0.7662, 0.6736], ["Al", 0.5295, 0.8877, 0.7706], ["O", 0.1199, 0.5167, 0.6976], ["Al", 0.1991, 0.2808, 0.7628], ["O", 0.5673, 0.4987, 0.7549], ["Ti", 0.4201, 0.2657, 0.8859], ["O", 0.837, 0.8288, 0.693], ["O", 0.6548, 0.0741, 0.7594], ["O", 0.1765, 0.3233, 0.964], ["O", 0.746, 0.5258, 0.9231], ["O", 0.6448, 0.3136, 0.9654], ["Al", 0.7998, 0.4146, 0.941], ["Ti", 0.7767, 0.0354, 0.835], ["Ti", 0.9279, 0.9507, 0.7764], ["O", 0.358, 0.1728, 0.6416], ["O", 0.8526, 0.6975, 0.6422], ["Ti", 0.5838, 0.7188, 0.8239], ["O", 0.0517, 0.5668, 0.7544], ["Ti", 0.8261, 0.891, 0.8906], ["O", 0.5288, 0.5117, 0.9637], ["O", 0.6745, 0.6111, 0.815], ["O", 0.9176, 0.8599, 0.8124], ["Ti", 0.5695, 0.1061, 0.7263], ["O", 0.918, 0.1392, 0.688], ["O", 0.1447, 0.8421, 0.7482], ["O", 0.4482, 0.7503, 0.9093], ["O", 0.1872, 0.369, 0.8562], ["O", 0.3651, 0.8136, 0.7905], ["O", 0.8358, 0.5683, 0.7771], ["O", 0.6559, 0.3264, 0.6395], ["O", 0.0372, 0.2912, 0.7489], ["Ti", 0.9346, 0.6688, 0.7415], ["O", 0.1265, 0.0437, 0.6909], ["Ti", 0.7414, 0.0647, 0.6712], ["O", 0.8458, 0.3245, 0.784], ["Al", 0.2009, 0.1921, 0.947], ["O", 0.3376, 0.1701, 0.9642], ["O", 0.1516, 0.8202, 0.6423], ["Ti", 0.5194, 0.1839, 0.6612], ["O", 0.6287, 0.3624, 0.8696], ["O", 0.1427, 0.8302, 0.9625], ["O", 0.2856, 0.4766, 0.7474], ["O", 0.859, 0.7916, 0.7486], ["O", 0.4439, 0.1479, 0.9104], ["Al", 0.6213, 0.4282, 0.7242], ["Al", 0.488, 0.642, 0.8888], ["O", 0.9357, 0.0646, 0.8629], ["Ti", 0.2277, 0.8589, 0.7875], ["O", 0.4153, 0.9224, 0.7401], ["Al", 0.1257, 0.4741, 0.7348], ["O", 0.5072, 0.358, 0.6923], ["O", 0.6664, 0.1748, 0.6891], ["O", 0.8979, 0.1038, 0.8012], ["O", 0.3026, 0.0392, 0.7993], ["O", 0.3332, 0.6738, 0.643], ["O", 0.8015, 0.5486, 0.7164], ["O", 0.8418, 0.1602, 0.9644], ["O", 0.5737, 0.7714, 0.7485], ["O", 0.6313, 0.9117, 0.6979], ["Al", 0.6504, 0.4791, 0.7878], ["O", 0.8424, 0.7141, 0.9649], ["Ti", 0.277, 0.4707, 0.8227], ["Ti", 0.0779, 0.1722, 0.6684], ["O", 0.4409, 0.604, 0.7961], ["O", 0.7726, 0.9917, 0.9124], ["O", 0.2867, 0.32, 0.8]]}, "structure_after_r2scan": {"lattice_angstrom": [[9.228, 5.328, 0.0], [-9.228, 5.328, 0.0], [0.0, 0.0, 45.312]], "sites_fractional": [["Si", 0.0027, 0.5019, 0.605], ["Si", 0.164, 0.8303, 0.6067], ["Si", 0.9999, 0.9985, 0.6044], ["Si", 0.1617, 0.3293, 0.6038], ["Si", 0.3318, 0.6657, 0.6058], ["Si", 0.337, 0.1673, 0.6052], ["Si", 0.4968, 0.4975, 0.6048], ["Si", 0.6621, 0.8369, 0.6073], ["Si", 0.5005, 0.0024, 0.6043], ["Si", 0.6672, 0.3349, 0.6031], ["Si", 0.8349, 0.6709, 0.6063], ["Si", 0.8324, 0.1684, 0.602], ["C", 0.1679, 0.6677, 0.5912], ["C", 0.3315, 0.9984, 0.5919], ["C", 0.1682, 0.165, 0.5913], ["C", 0.3303, 0.4988, 0.5914], ["C", 0.4978, 0.8336, 0.5917], ["C", 0.5, 0.3338, 0.5903], ["C", 0.6655, 0.6692, 0.5931], ["C", 0.8322, 0.9985, 0.5915], ["C", 0.6654, 0.1675, 0.5895], ["C", 0.8349, 0.5032, 0.5921], ["C", 0.0004, 0.8336, 0.5911], ["C", 0.9991, 0.335, 0.59], ["Si", 0.1672, 0.6671, 0.5496], ["Si", 0.3325, 0.9992, 0.5497], ["Si", 0.1674, 0.1661, 0.5493], ["Si", 0.3324, 0.4999, 0.5495], ["Si", 0.4994, 0.8331, 0.5496], ["Si", 0.4996, 0.3331, 0.549], ["Si", 0.6668, 0.6677, 0.5502], ["Si", 0.8326, 0.9986, 0.5494], ["Si", 0.666, 0.1666, 0.5485], ["Si", 0.8339, 0.501, 0.5496], ["Si", 0.0002, 0.8333, 0.5495], ["Si", 0.0001, 0.3343, 0.5488], ["C", 0.1667, 0.5, 0.5354], ["C", 0.3333, 0.8333, 0.5354], ["C", 0.1667, 1.0, 0.5354], ["C", 0.3333, 0.3333, 0.5354], ["C", 0.5, 0.6667, 0.5354], ["C", 0.5, 0.1667, 0.5354], ["C", 0.6667, 0.5, 0.5354], ["C", 0.8333, 0.8333, 0.5354], ["C", 0.6667, 1.0, 0.5354], ["C", 0.8333, 0.3333, 0.5354], ["C", 0.0, 0.6667, 0.5354], ["C", 0.0, 0.1667, 0.5354], ["Si", 0.1667, 0.5, 0.4937], ["Si", 0.3333, 0.8333, 0.4937], ["Si", 0.1667, 1.0, 0.4937], ["Si", 0.3333, 0.3333, 0.4937], ["Si", 0.5, 0.6667, 0.4937], ["Si", 0.5, 0.1667, 0.4937], ["Si", 0.6667, 0.5, 0.4937], ["Si", 0.8333, 0.8333, 0.4937], ["Si", 0.6667, 1.0, 0.4937], ["Si", 0.8333, 0.3333, 0.4937], ["Si", 0.0, 0.6667, 0.4937], ["Si", 0.0, 0.1667, 0.4937], ["C", 0.1667, 0.6667, 0.4797], ["C", 0.3333, 0.0, 0.4797], ["C", 0.1667, 0.1667, 0.4797], ["C", 0.3333, 0.5, 0.4797], ["C", 0.5, 0.8333, 0.4797], ["C", 0.5, 0.3333, 0.4797], ["C", 0.6667, 0.6667, 0.4797], ["C", 0.8333, 0.0, 0.4797], ["C", 0.6667, 0.1667, 0.4797], ["C", 0.8333, 0.5, 0.4797], ["C", 0.0, 0.8333, 0.4797], ["C", 0.0, 0.3333, 0.4797], ["Si", 0.1667, 0.6667, 0.4381], ["Si", 0.3333, 0.0, 0.4381], ["Si", 0.1667, 0.1667, 0.4381], ["Si", 0.3333, 0.5, 0.4381], ["Si", 0.5, 0.8333, 0.4381], ["Si", 0.5, 0.3333, 0.4381], ["Si", 0.6667, 0.6667, 0.4381], ["Si", 0.8333, 0.0, 0.4381], ["Si", 0.6667, 0.1667, 0.4381], ["Si", 0.8333, 0.5, 0.4381], ["Si", 0.0, 0.8333, 0.4381], ["Si", 0.0, 0.3333, 0.4381], ["C", 1.0, 0.5, 0.4243], ["C", 0.1667, 0.8333, 0.4243], ["C", 0.0, 0.0, 0.4243], ["C", 0.1667, 0.3333, 0.4243], ["C", 0.3333, 0.6667, 0.4243], ["C", 0.3333, 0.1667, 0.4243], ["C", 0.5, 0.5, 0.4243], ["C", 0.6667, 0.8333, 0.4243], ["C", 0.5, 1.0, 0.4243], ["C", 0.6667, 0.3333, 0.4243], ["C", 0.8333, 0.6667, 0.4243], ["C", 0.8333, 0.1667, 0.4243], ["Si", 1.0, 0.5, 0.3825], ["Si", 0.1667, 0.8333, 0.3825], ["Si", 0.0, 0.0, 0.3825], ["Si", 0.1667, 0.3333, 0.3825], ["Si", 0.3333, 0.6667, 0.3825], ["Si", 0.3333, 0.1667, 0.3825], ["Si", 0.5, 0.5, 0.3825], ["Si", 0.6667, 0.8333, 0.3825], ["Si", 0.5, 1.0, 0.3825], ["Si", 0.6667, 0.3333, 0.3825], ["Si", 0.8333, 0.6667, 0.3825], ["Si", 0.8333, 0.1667, 0.3825], ["C", 0.1667, 0.6667, 0.3686], ["C", 0.3333, 0.0, 0.3686], ["C", 0.1667, 0.1667, 0.3686], ["C", 0.3333, 0.5, 0.3686], ["C", 0.5, 0.8333, 0.3686], ["C", 0.5, 0.3333, 0.3686], ["C", 0.6667, 0.6667, 0.3686], ["C", 0.8333, 0.0, 0.3686], ["C", 0.6667, 0.1667, 0.3686], ["C", 0.8333, 0.5, 0.3686], ["C", 0.0, 0.8333, 0.3686], ["C", 0.0, 0.3333, 0.3686], ["H", 0.1667, 0.6667, 0.345], ["H", 0.3333, 0.0, 0.345], ["H", 0.1667, 0.1667, 0.345], ["H", 0.3333, 0.5, 0.345], ["H", 0.5, 0.8333, 0.345], ["H", 0.5, 0.3333, 0.345], ["H", 0.6667, 0.6667, 0.345], ["H", 0.8333, 0.0, 0.345], ["H", 0.6667, 0.1667, 0.345], ["H", 0.8333, 0.5, 0.345], ["H", 0.0, 0.8333, 0.345], ["H", 0.0, 0.3333, 0.345], ["Si", 0.9935, 0.4962, 0.9979], ["Si", 0.1653, 0.8304, 0.9986], ["Si", 0.0067, 0.0053, 0.0008], ["Si", 0.1695, 0.3342, 0.9994], ["Si", 0.3304, 0.6653, 0.9999], ["Si", 0.3354, 0.1661, 0.0005], ["Si", 0.5033, 0.5001, 0.9993], ["Si", 0.6633, 0.8279, 0.9992], ["Si", 0.502, 0.9962, 0.9994], ["Si", 0.6614, 0.3288, 0.0019], ["Si", 0.8351, 0.6737, 0.0019], ["Si", 0.8373, 0.1653, 0.9995], ["C", 0.1617, 0.6629, 0.0127], ["C", 0.335, 0.9972, 0.0125], ["C", 0.1697, 0.1684, 0.0147], ["C", 0.3356, 0.5006, 0.013], ["C", 0.5005, 0.8324, 0.0138], ["C", 0.4986, 0.3324, 0.0145], ["C", 0.6668, 0.6668, 0.0145], ["C", 0.8336, 0.9963, 0.0127], ["C", 0.6678, 0.1639, 0.0136], ["C", 0.83, 0.5007, 0.0131], ["C", 0.0034, 0.8366, 0.0144], ["C", 0.0014, 0.3343, 0.013], ["Si", 0.1652, 0.6655, 0.0548], ["Si", 0.3336, 0.999, 0.055], ["Si", 0.1672, 0.167, 0.0558], ["Si", 0.3337, 0.4999, 0.055], ["Si", 0.5003, 0.8335, 0.0554], ["Si", 0.4993, 0.3334, 0.0558], ["Si", 0.6663, 0.6667, 0.0558], ["Si", 0.8332, 0.9988, 0.0551], ["Si", 0.6666, 0.1654, 0.0555], ["Si", 0.8328, 0.5003, 0.0554], ["Si", 0.0008, 0.8342, 0.0558], ["Si", 0.0007, 0.334, 0.0549], ["C", 0.1667, 0.5, 0.0693], ["C", 0.3333, 0.8333, 0.0693], ["C", 0.1667, 1.0, 0.0693], ["C", 0.3333, 0.3333, 0.0693], ["C", 0.5, 0.6667, 0.0693], ["C", 0.5, 0.1667, 0.0693], ["C", 0.6667, 0.5, 0.0693], ["C", 0.8333, 0.8333, 0.0693], ["C", 0.6667, 1.0, 0.0693], ["C", 0.8333, 0.3333, 0.0693], ["C", 0.0, 0.6667, 0.0693], ["C", 0.0, 0.1667, 0.0693], ["Si", 0.1667, 0.5, 0.1111], ["Si", 0.3333, 0.8333, 0.1111], ["Si", 0.1667, 1.0, 0.1111], ["Si", 0.3333, 0.3333, 0.1111], ["Si", 0.5, 0.6667, 0.1111], ["Si", 0.5, 0.1667, 0.1111], ["Si", 0.6667, 0.5, 0.1111], ["Si", 0.8333, 0.8333, 0.1111], ["Si", 0.6667, 1.0, 0.1111], ["Si", 0.8333, 0.3333, 0.1111], ["Si", 0.0, 0.6667, 0.1111], ["Si", 0.0, 0.1667, 0.1111], ["C", 0.1667, 0.6667, 0.1251], ["C", 0.3333, 0.0, 0.1251], ["C", 0.1667, 0.1667, 0.1251], ["C", 0.3333, 0.5, 0.1251], ["C", 0.5, 0.8333, 0.1251], ["C", 0.5, 0.3333, 0.1251], ["C", 0.6667, 0.6667, 0.1251], ["C", 0.8333, 0.0, 0.1251], ["C", 0.6667, 0.1667, 0.1251], ["C", 0.8333, 0.5, 0.1251], ["C", 0.0, 0.8333, 0.1251], ["C", 0.0, 0.3333, 0.1251], ["Si", 0.1667, 0.6667, 0.1667], ["Si", 0.3333, 0.0, 0.1667], ["Si", 0.1667, 0.1667, 0.1667], ["Si", 0.3333, 0.5, 0.1667], ["Si", 0.5, 0.8333, 0.1667], ["Si", 0.5, 0.3333, 0.1667], ["Si", 0.6667, 0.6667, 0.1667], ["Si", 0.8333, 0.0, 0.1667], ["Si", 0.6667, 0.1667, 0.1667], ["Si", 0.8333, 0.5, 0.1667], ["Si", 0.0, 0.8333, 0.1667], ["Si", 0.0, 0.3333, 0.1667], ["C", 1.0, 0.5, 0.1805], ["C", 0.1667, 0.8333, 0.1805], ["C", 0.0, 0.0, 0.1805], ["C", 0.1667, 0.3333, 0.1805], ["C", 0.3333, 0.6667, 0.1805], ["C", 0.3333, 0.1667, 0.1805], ["C", 0.5, 0.5, 0.1805], ["C", 0.6667, 0.8333, 0.1805], ["C", 0.5, 1.0, 0.1805], ["C", 0.6667, 0.3333, 0.1805], ["C", 0.8333, 0.6667, 0.1805], ["C", 0.8333, 0.1667, 0.1805], ["Si", 1.0, 0.5, 0.2223], ["Si", 0.1667, 0.8333, 0.2223], ["Si", 0.0, 0.0, 0.2223], ["Si", 0.1667, 0.3333, 0.2223], ["Si", 0.3333, 0.6667, 0.2223], ["Si", 0.3333, 0.1667, 0.2223], ["Si", 0.5, 0.5, 0.2223], ["Si", 0.6667, 0.8333, 0.2223], ["Si", 0.5, 1.0, 0.2223], ["Si", 0.6667, 0.3333, 0.2223], ["Si", 0.8333, 0.6667, 0.2223], ["Si", 0.8333, 0.1667, 0.2223], ["C", 0.1667, 0.6667, 0.2362], ["C", 0.3333, 0.0, 0.2362], ["C", 0.1667, 0.1667, 0.2362], ["C", 0.3333, 0.5, 0.2362], ["C", 0.5, 0.8333, 0.2362], ["C", 0.5, 0.3333, 0.2362], ["C", 0.6667, 0.6667, 0.2362], ["C", 0.8333, 0.0, 0.2362], ["C", 0.6667, 0.1667, 0.2362], ["C", 0.8333, 0.5, 0.2362], ["C", 0.0, 0.8333, 0.2362], ["C", 0.0, 0.3333, 0.2362], ["H", 0.1667, 0.6667, 0.2598], ["H", 0.3333, 0.0, 0.2598], ["H", 0.1667, 0.1667, 0.2598], ["H", 0.3333, 0.5, 0.2598], ["H", 0.5, 0.8333, 0.2598], ["H", 0.5, 0.3333, 0.2598], ["H", 0.6667, 0.6667, 0.2598], ["H", 0.8333, 0.0, 0.2598], ["H", 0.6667, 0.1667, 0.2598], ["H", 0.8333, 0.5, 0.2598], ["H", 0.0, 0.8333, 0.2598], ["H", 0.0, 0.3333, 0.2598], ["O", 0.3168, 0.2219, 0.7408], ["O", 0.6938, 0.8381, 0.8558], ["Al", 0.8439, 0.1619, 0.9269], ["Al", 0.7282, 0.8424, 0.7207], ["O", 0.0379, 0.0179, 0.9634], ["O", 0.2585, 0.3111, 0.6866], ["O", 0.6744, 0.6946, 0.9057], ["O", 0.0702, 0.7016, 0.8096], ["Ti", 0.9737, 0.824, 0.67], ["Al", 0.0091, 0.8501, 0.9472], ["O", 0.4849, 0.4849, 0.6398], ["O", 0.6427, 0.8779, 0.8038], ["O", 0.1417, 0.4709, 0.8076], ["O", 0.4925, 0.6181, 0.6922], ["O", 0.7333, 0.2401, 0.922], ["Ti", 0.8849, 0.6686, 0.8272], ["O", 0.9587, 0.4826, 0.9624], ["O", 0.6445, 0.8553, 0.6438], ["Ti", 0.0948, 0.2177, 0.8821], ["O", 0.1044, 0.0707, 0.7717], ["Al", 0.554, 0.1543, 0.9402], ["O", 0.0029, 0.2688, 0.9067], ["Al", 0.3684, 0.1933, 0.8138], ["O", 0.8329, 0.6621, 0.8649], ["O", 0.512, 0.9902, 0.9608], ["O", 0.8234, 0.165, 0.6376], ["Ti", 0.1485, 0.6332, 0.6688], ["O", 0.4896, 0.4592, 0.8913], ["O", 0.073, 0.7379, 0.6954], ["O", 0.1325, 0.299, 0.6391], ["O", 0.2239, 0.201, 0.9084], ["O", 0.8425, 0.9835, 0.7461], ["O", 0.6021, 0.2562, 0.7412], ["Ti", 0.3047, 0.1795, 0.7043], ["O", 0.8518, 0.4626, 0.8282], ["Ti", 0.2713, 0.8675, 0.7137], ["O", 0.0209, 0.5119, 0.641], ["Ti", 0.9795, 0.4852, 0.7946], ["Al", 0.6776, 0.6327, 0.9431], ["O", 0.9698, 0.8741, 0.9112], ["Al", 0.4844, 0.8018, 0.9449], ["O", 0.5137, 0.0245, 0.6411], ["Ti", 0.8666, 0.1551, 0.7671], ["O", 0.3369, 0.7795, 0.6888], ["O", 0.0028, 0.9954, 0.6415], ["O", 0.3376, 0.18, 0.8519], ["Al", 0.4711, 0.5732, 0.7573], ["O", 0.396, 0.0611, 0.6995], ["Al", 0.6913, 0.2997, 0.838], ["O", 0.7201, 0.1468, 0.8404], ["O", 0.5651, 0.2943, 0.8088], ["O", 0.4413, 0.6087, 0.85], ["Al", 0.6906, 0.525, 0.8871], ["O", 0.3354, 0.6817, 0.9648], ["O", 0.6392, 0.8013, 0.9626], ["Al", 0.4372, 0.4548, 0.6757], ["Al", 0.4874, 0.7571, 0.6724], ["Al", 0.535, 0.8736, 0.7699], ["O", 0.1266, 0.5057, 0.6972], ["Al", 0.205, 0.2629, 0.763], ["O", 0.5734, 0.4833, 0.7545], ["Ti", 0.4198, 0.2548, 0.8862], ["O", 0.8394, 0.8159, 0.6941], ["O", 0.6639, 0.0578, 0.758], ["O", 0.1767, 0.3198, 0.9639], ["O", 0.748, 0.5191, 0.9235], ["O", 0.6464, 0.3091, 0.9654], ["Al", 0.8025, 0.4092, 0.9415], ["Ti", 0.7821, 0.0218, 0.8343], ["Ti", 0.9336, 0.9274, 0.7759], ["O", 0.3598, 0.1688, 0.642], ["O", 0.8525, 0.6918, 0.6424], ["Ti", 0.5967, 0.7052, 0.8233], ["O", 0.0568, 0.5437, 0.7544], ["Ti", 0.8299, 0.8853, 0.8909], ["O", 0.5306, 0.5087, 0.9637], ["O", 0.678, 0.5865, 0.8145], ["O", 0.9067, 0.8385, 0.8133], ["Ti", 0.5762, 0.095, 0.7257], ["O", 0.9167, 0.1261, 0.6879], ["O", 0.1562, 0.821, 0.7487], ["O", 0.4515, 0.741, 0.9093], ["O", 0.1989, 0.3592, 0.8565], ["O", 0.3706, 0.7968, 0.7899], ["O", 0.8376, 0.5379, 0.7759], ["O", 0.6576, 0.3231, 0.6395], ["O", 0.0448, 0.2718, 0.748], ["Ti", 0.9441, 0.6447, 0.7406], ["O", 0.1278, 0.0335, 0.6904], ["Ti", 0.7424, 0.059, 0.67], ["O", 0.8536, 0.3009, 0.7845], ["Al", 0.2, 0.1872, 0.9475], ["O", 0.3382, 0.1687, 0.9643], ["O", 0.1501, 0.8155, 0.6427], ["Ti", 0.5227, 0.1806, 0.6609], ["O", 0.6298, 0.3509, 0.8697], ["O", 0.1446, 0.8289, 0.9629], ["O", 0.292, 0.4604, 0.7476], ["O", 0.8837, 0.7717, 0.7503], ["O", 0.4469, 0.1408, 0.9107], ["Al", 0.6274, 0.4131, 0.7237], ["Al", 0.4913, 0.6319, 0.889], ["O", 0.9403, 0.0563, 0.8628], ["Ti", 0.232, 0.8407, 0.7879], ["O", 0.4248, 0.9121, 0.7395], ["Al", 0.1334, 0.4562, 0.7339], ["O", 0.5106, 0.3473, 0.6922], ["O", 0.6698, 0.1694, 0.6888], ["O", 0.9034, 0.0874, 0.8009], ["O", 0.3058, 0.0212, 0.8], ["O", 0.3337, 0.668, 0.6428], ["O", 0.8075, 0.5289, 0.7154], ["O", 0.8434, 0.1579, 0.9645], ["O", 0.5784, 0.7558, 0.7479], ["O", 0.63, 0.9057, 0.6975], ["Al", 0.6547, 0.456, 0.787], ["O", 0.8427, 0.7114, 0.9649], ["Ti", 0.2865, 0.4581, 0.8226], ["Ti", 0.0792, 0.1642, 0.6681], ["O", 0.4504, 0.5905, 0.796], ["O", 0.7786, 0.9873, 0.9127], ["O", 0.2938, 0.305, 0.8]]}, "definitions": "The barrier for holes is the channel's valence edge less the insulator's, and that for electrons is the insulator's conduction edge less the channel's. By our own rule, the glass's valence edge passes over one filled level for every 20 anions, which in oxides usually puts it 0.2 to 0.7 eV under the highest, and with nitrogen can put it further. Its conduction edge passes over up to as many empty levels that are spread over fewer than ten atoms.", "run_times": ["r²SCAN and HSE06 on the channel's crystal (8 atoms): 8 s on 16 vCPUs (Intel Xeon).", "melt, quench and vibrations of the glass with PET-MAD, 6 runs (110 atoms): 818 to 1,363 s each on 4 vCPUs (Intel Xeon).", "r²SCAN relaxation of the glass in the DFT code, 6 runs (110 atoms): 114 to 442 s each on 16 vCPUs (AMD EPYC, Intel Xeon).", "levels of the glass in the DFT code, once with HSE06 and twice with dielectric-dependent PBE0, 6 runs (110 atoms): 258 to 387 s each on 16 vCPUs (AMD EPYC, Intel Xeon).", "melt and quench of the insulator on the channel with PET-MAD, 10 runs (290 atoms): 735 to 1,549 s each on 16 vCPUs (AMD EPYC, Intel Xeon).", "r²SCAN relaxation of the stack in the DFT code, 10 runs (386 atoms): 196 to 386 s each on 16 vCPUs (AMD EPYC)."]}